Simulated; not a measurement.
{"formula": "TiAgZn4", "space_group": "P4/mmm", "property": "optical response and colour of a metal", "method": {"name": "r²SCAN", "program": "dft", "known_error": "In our tests on 21 metals, its reflectance near 633 nm missed the measured one by 4 percentage points in the median, but by 19 to 28 in copper, TiN and AuAl₂, and in an earlier test by 38 in VN."}, "notes": ["The spectrum is that of independent particles, without local fields or spin–orbit coupling. The free electrons' damping isn't calculated, but taken as 0.1 eV. The transitions between bands are smeared by 0.1 eV, and their lifetimes, which would smooth peaks and dips, are left out.", "A reflectance is a flat surface's at normal incidence, and the colour is that of its mirror reflection in daylight. They and ε are means over polarisations. The film is free-standing and has that mean ε, and the sunlight is AM1.5G. The sphere is far smaller than the wavelength, and a value for a range is a mean over photon energy. The dip is the lowest clear local minimum from 390 to 750 nm, and its place is only rough.", "These are the figures of the magnetic order that is given, and can change much with that order. The plasma energy and colour can be far off if the moments are false.", "The lowest plasmon is taken as the first energy at which ε₁ rises through zero with an ε₂ under 2, or under 5 if that zero is sharp. The strongest peak of energy loss can lie far higher. Over 8 eV ε₁ often grazes zero, so the plasmon can be many eV wide, and another zero could have counted. Its energy hasn't been tested against measurement.", "The remaining notes are on the crystal's structure and ground state.", "r²SCAN can give a metal moments that are too large, or that the real one lacks, and can choose the wrong order."], "caution": "The crystal's structure or ground state is in some doubt; see the notes after the results.", "values": {"unscreened_plasma_energy_of_free_electrons_eV": 5.01, "least_unscreened_plasma_energy_over_polarisations_eV": 3.82, "polarisation_of_plasmon_and_onset": "across c", "lowest_plasmon_eV": 13.28, "interband_onset_eV": null, "reflectance_percent": {"450 nm": 59, "550 nm": 55, "633 nm": 56, "650 nm": 56}, "permittivity_at_633_nm": {"ε1": 0.28, "ε2": 23}, "dip_in_reflectance": {"wavelength_nm": 580, "reflectance_percent": 54}, "interband_ε2": {"0.5 eV": 64, "0.75 eV": 31, "1 eV": 31, "1.25 eV": 28, "1.5 eV": 26, "2 eV": 23, "3 eV": 21, "5 eV": 4.7}, "colour_CIELAB": {"L*": 79, "a*": 0, "b*": -3, "C*": 3}, "sunlight_absorbed_by_an_opaque_piece_percent": 38, "daylight_through_a_10_nm_film_percent": 18, "width_of_hyperbolic_range_eV": 0.0, "absorption_of_a_small_sphere_in_water_um2_per_um3": {"400 to 700 nm": 11, "700 to 1350 nm": 5.1}, "mean_interband_ε2_from_800_to_2500_nm": 33}, "structure": {"cell": {"a": 2.864, "c": 10.922}, "sites": [["Ti", "1a", 0, 0, 0], ["Ag", "1d", 0.5, 0.5, 0.5], ["Zn", "2g", 0, 0, 0.3274], ["Zn", "2h", 0.5, 0.5, 0.1735]], "relaxed_in": "r²SCAN", "starting_structure": "a calculated one from the Alexandria database"}, "ground_state": {"method": "r²SCAN", "program": "dft", "energy_above_hull_meV_per_atom": 47, "magnetic_order": "antiferromagnetic", "kind_of_order_is_decided_in_this_method": false}, "notes_on_the_results": {"notes": ["The free electrons' plasma energy is 5.01 eV (5.5 across c and 3.8 along c). The plasmon is given for light polarised across c, where the crystal conducts best. That polarisation's ε₁ first rises through zero at 1.23 eV, but with an ε₂ of 28 that is too damped to count as a plasmon. The lowest zero that is sharp, or has little loss, is the plasmon at 13.28 eV.", "For light polarised across c, the ε₂ of the transitions between bands is already over 1 at 0.3 eV, the lowest energy that is looked at, so no onset is given. A clear window, in which it stays under 1 just above the plasmon, is looked for only where the plasmon lies under 5 eV.", "At 633 nm, by axis, ε is 0.58 + 21i across c and −0.32 + 28i along c. Depending on the polarisation, it reflects 54% across c and 59% along c, a contrast of 5 points.", "The absorption of a small sphere of it in water has no strong, clear peak between 0.5 and 5 eV, but rises to 87 μm² per μm³ by 5 eV. The sphere's plasmon needs ε₁ near −3.5 and a small ε₂.", "From 1.23 eV to 1.92 eV, ε₁ is negative for one polarisation and positive for another, and that is the widest of several such stretches. But to count as hyperbolic it has to be larger in size than ε₂ in both, and no such range is 0.05 eV wide. Within that stretch it comes nearest at 1.75 eV, where ε is −1.6 + 25i across c and 1.6 + 26i along c.", "The remaining notes are on the crystal's structure and ground state.", "The magnetic order is undecided, since the lowest states are too close to rank with confidence."]}, "run_times": {"this_property": ["r²SCAN single point with independent-particle optics (12 atoms, 576 k-points, 288-point k-mesh for the optics, 146 bands, k·p interpolation between the k-points, spin-polarised): 43 s on 16 vCPUs (AMD EPYC)."]}}